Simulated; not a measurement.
{"formula": "Zr2NiPtSn2", "space_group": "Pm", "property": "electric field gradients and quadrupole couplings", "method": {"name": "r²SCAN", "program": "our DFT code", "known_error": "In our tests on 74 crystals, 83 quadrupole couplings of various elements lay typically 10% from the measured ones, and within 25% four times in five, though small ones can be far off."}, "notes": ["The gradients are for atoms at rest. Vzz is the tensor's principal value of largest size. A coupling is the size of eQVzz/h, for the isotope's tabulated quadrupole moment Q (Stone, IAEA, INDC(NDS)-0833, 2021). A site's number counts its element's sites in the structure's order.", "Spin–orbit coupling is left out, which can move the gradients at and beside Pt and Sn. In our tests it moved some heavy elements' by next to nothing, and Bi's in Bi₂Se₃ by over half.", "The gradient at Ni1, Ni2, Ni3 and Ni4 is less sure than the known error says. In our repeats of gradients over 0.3 × 10²¹ V/m² that passed our other checks, our DFT code's and VASP's sizes differed by over a quarter at 17 of 48 sites of Ni and 12 of 44 of Ir, against 4% of all others.", "The remaining notes are on the crystal's structure and ground state.", "In an intermetallic compound, boride, carbide or silicide of a transition metal, the gap in r²SCAN can be too wide as well as too narrow.", "With spin–orbit coupling a gap in r²SCAN is usually too narrow, so it needn't be nearer the real one than the gap without."], "caution": "Some of these results are doubtful; see the notes after them.", "structure": {"cell": {"a": 7.669, "b": 4.42, "c": 14.658, "beta": 99.88}, "sites": [["Zr", "1a", 0, 0, 0], ["Zr", "1a", 0.2429, 0, 0.7506], ["Zr", "1a", 0.492, 0, 0.5022], ["Zr", "1a", 0.7466, 0, 0.2437], ["Zr", "1b", 0.0049, 0.5, 0.5034], ["Zr", "1b", 0.2458, 0.5, 0.2438], ["Zr", "1b", 0.5006, 0.5, 0.0035], ["Zr", "1b", 0.7575, 0.5, 0.755], ["Ni", "1a", 0.1857, 0, 0.5648], ["Ni", "1a", 0.687, 0, 0.0615], ["Ni", "1a", 0.939, 0, 0.8153], ["Ni", "1b", 0.1859, 0.5, 0.061], ["Pt", "1a", 0.4339, 0, 0.3102], ["Pt", "1b", 0.437, 0.5, 0.8147], ["Pt", "1b", 0.6868, 0.5, 0.5653], ["Pt", "1b", 0.9359, 0.5, 0.3106], ["Sn", "1a", 0.1235, 0, 0.3798], ["Sn", "1a", 0.3708, 0, 0.1183], ["Sn", "1a", 0.6337, 0, 0.8793], ["Sn", "1a", 0.8821, 0, 0.6299], ["Sn", "1b", 0.1192, 0.5, 0.8786], ["Sn", "1b", 0.3659, 0.5, 0.6251], ["Sn", "1b", 0.6239, 0.5, 0.3754], ["Sn", "1b", 0.8729, 0.5, 0.1182]], "relaxed_in": "r²SCAN", "starting_structure": "a calculated one from the Open Quantum Materials Database"}, "values": {"sites": {"Zr1": {"Vzz_1e21_V_per_m2": -0.29, "asymmetry": 0.19, "isotope": "91Zr", "quadrupole_coupling_size_MHz": 1.23, "highest_NQR_line_MHz": 0.366}, "Zr2": {"Vzz_1e21_V_per_m2": 1.98, "asymmetry": 0.64, "isotope": "91Zr", "quadrupole_coupling_size_MHz": 8.44, "highest_NQR_line_MHz": 2.37}, "Zr3": {"Vzz_1e21_V_per_m2": 1.55, "asymmetry": 0.21, "isotope": "91Zr", "quadrupole_coupling_size_MHz": 6.58, "highest_NQR_line_MHz": 1.96}, "Zr4": {"Vzz_1e21_V_per_m2": 1.5, "asymmetry": 0.15, "isotope": "91Zr", "quadrupole_coupling_size_MHz": 6.37, "highest_NQR_line_MHz": 1.9}, "Zr5": {"Vzz_1e21_V_per_m2": 1.79, "asymmetry": 0.73, "isotope": "91Zr", "quadrupole_coupling_size_MHz": 7.6, "highest_NQR_line_MHz": 2.1}, "Zr6": {"Vzz_1e21_V_per_m2": 1.76, "asymmetry": 0.11, "isotope": "91Zr", "quadrupole_coupling_size_MHz": 7.49, "highest_NQR_line_MHz": 2.24}, "Zr7": {"Vzz_1e21_V_per_m2": -2.0, "asymmetry": 0.2, "isotope": "91Zr", "quadrupole_coupling_size_MHz": 8.51, "highest_NQR_line_MHz": 2.53}, "Zr8": {"Vzz_1e21_V_per_m2": -1.71, "asymmetry": 0.99, "isotope": "91Zr", "quadrupole_coupling_size_MHz": 7.28, "highest_NQR_line_MHz": 1.93}, "Ni1": {"Vzz_1e21_V_per_m2": -0.17, "asymmetry": 0.52, "Vzz_axis": "along its bonds to Sn and Zr", "isotope": "61Ni", "quadrupole_coupling_size_MHz": 0.666, "highest_NQR_line_MHz": 0.348}, "Ni2": {"Vzz_1e21_V_per_m2": -0.76, "asymmetry": 0.11, "Vzz_axis": "along its bonds to Sn and Zr", "isotope": "61Ni", "quadrupole_coupling_size_MHz": 2.98, "highest_NQR_line_MHz": 1.49}, "Ni3": {"Vzz_1e21_V_per_m2": 0.21, "asymmetry": 0.58, "Vzz_axis": "along b", "isotope": "61Ni", "quadrupole_coupling_size_MHz": 0.842, "highest_NQR_line_MHz": 0.444}, "Ni4": {"Vzz_1e21_V_per_m2": -0.6, "asymmetry": 0.04, "Vzz_axis": "along its bonds to Sn and Zr", "isotope": "61Ni", "quadrupole_coupling_size_MHz": 2.35, "highest_NQR_line_MHz": 1.18}, "Pt1": {"Vzz_1e21_V_per_m2": null}, "Pt2": {"Vzz_1e21_V_per_m2": null}, "Pt3": {"Vzz_1e21_V_per_m2": null}, "Pt4": {"Vzz_1e21_V_per_m2": null}, "Sn1": {"Vzz_1e21_V_per_m2": -0.8, "asymmetry": 0.59}, "Sn2": {"Vzz_1e21_V_per_m2": 1.87, "asymmetry": 0.64}, "Sn3": {"Vzz_1e21_V_per_m2": -2.78, "asymmetry": 0.42}, "Sn4": {"Vzz_1e21_V_per_m2": -1.24, "asymmetry": 0.94}, "Sn5": {"Vzz_1e21_V_per_m2": -2.36, "asymmetry": 0.82}, "Sn6": {"Vzz_1e21_V_per_m2": -1.41, "asymmetry": 0.51}, "Sn7": {"Vzz_1e21_V_per_m2": 0.83, "asymmetry": 0.06}, "Sn8": {"Vzz_1e21_V_per_m2": 2.67, "asymmetry": 0.31}}}, "ground_state": {"method": "r²SCAN", "program": "our DFT code", "energy_above_hull_meV_per_atom": 16, "magnetic_order": "none"}, "notes_on_the_results": {"notes": ["In 10²¹ V/m², Vzz comes out as +3.74 (asymmetry 0.43) at Pt1, −1.19 (asymmetry 0.52) at Pt2, −0.79 (asymmetry 0.70) at Pt3 and +3.23 (asymmetry 0.43) at Pt4. That isn't given as a value, since it's what is left of large parts that cancel, on which our codes have disagreed.", "By Löwdin's projections, Ni2's d orbitals hold 8.85 electrons, and dxy + dx²−y² − (dxz + dyz)/2 − dz² is −0.01, with z along the axis of Vzz; Ni3's d orbitals hold 8.85 electrons, and dxy + dx²−y² − (dxz + dyz)/2 − dz² is 0.00, with z along the axis of Vzz; Ni4's d orbitals hold 8.85 electrons, and dxy + dx²−y² − (dxz + dyz)/2 − dz² is −0.01, with z along the axis of Vzz. These counts move charge from anions to cations, so they compare only between sites with like neighbours, and to about 0.03 electron. A positive imbalance makes Vzz more positive, but uneven p orbitals, which aren't counted, often outweigh it.", "Where the asymmetry is near 1, Vzz's sign and axis say little.", "The remaining notes are on the crystal's structure and ground state.", "The ground state's band edges weren't searched for again with spin–orbit coupling, so its gap with that may be too wide."]}, "run_times": {"this_property": ["Our DFT code, r²SCAN single point with electric field gradients (24 atoms, 84 k-points): 48 s on 16 vCPUs (AMD EPYC).", "Our DFT code, r²SCAN single point (24 atoms, 84 k-points): 74 s on 16 vCPUs (AMD EPYC).", "Together these used 33 vCPU-minutes."]}}